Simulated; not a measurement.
{"formula": "CaHfZnSb3", "space_group": "P2_1/m", "property": "optical response and colour of a metal", "method": {"name": "r²SCAN+rVV10", "program": "dft", "known_error": "In our tests on 21 metals, its reflectance near 633 nm missed the measured one by 4 percentage points in the median, but by 19 to 28 in copper, TiN and AuAl₂, and in an earlier test by 38 in VN."}, "notes": ["The spectrum is that of independent particles, without local fields or spin–orbit coupling. The free electrons' damping isn't calculated, but taken as 0.1 eV. The transitions between bands are smeared by 0.1 eV, and their lifetimes, which would smooth peaks and dips, are left out.", "A reflectance is a flat surface's at normal incidence, and the colour is that of its mirror reflection in daylight. They and ε are means over polarisations. The film is free-standing and has that mean ε, and the sunlight is AM1.5G. The sphere is far smaller than the wavelength, and a value for a range is a mean over photon energy.", "The lowest plasmon is taken as the first energy at which ε₁ rises through zero with an ε₂ under 2, or under 5 if that zero is sharp. The strongest peak of energy loss can lie far higher. Over 8 eV ε₁ often grazes zero, so the plasmon can be many eV wide, and another zero could have counted. Its energy hasn't been tested against measurement."], "structure": {"cell": {"a": 7.545, "b": 4.166, "c": 10.445, "beta": 106.87}, "sites": [["Ca", "2e", 0.2551, 0.25, 0.3083], ["Hf", "2e", 0.6806, 0.25, 0.164], ["Zn", "2e", 0.0917, 0.25, 0.6014], ["Sb", "2e", 0.0646, 0.25, 0.85], ["Sb", "2e", 0.5986, 0.25, 0.8735], ["Sb", "2e", 0.7161, 0.25, 0.4506]], "relaxed_in": "r²SCAN+rVV10", "starting_structure": "a calculated one from the Alexandria database"}, "values": {"unscreened_plasma_energy_of_free_electrons_eV": 3.22, "least_unscreened_plasma_energy_over_polarisations_eV": 2.14, "polarisation_of_plasmon_and_onset": "in the direction in which the crystal conducts best", "lowest_plasmon_eV": 14.88, "interband_onset_eV": null, "reflectance_percent": {"450 nm": 43, "550 nm": 42, "633 nm": 42, "650 nm": 42}, "permittivity_at_633_nm": {"ε1": 7.9, "ε2": 12}, "interband_ε2": {"0.5 eV": 20, "0.75 eV": 12, "1 eV": 15, "1.25 eV": 16, "1.5 eV": 13, "2 eV": 13, "3 eV": 15, "5 eV": 8.8}, "colour_CIELAB": {"L*": 71, "a*": 0, "b*": -1, "C*": 1}, "sunlight_absorbed_by_an_opaque_piece_percent": 55, "daylight_through_a_10_nm_film_percent": 32, "width_of_hyperbolic_range_eV": 0.0, "absorption_of_a_small_sphere_in_water_um2_per_um3": {"400 to 700 nm": 13, "700 to 1350 nm": 6.6}, "mean_interband_ε2_from_800_to_2500_nm": 14}, "ground_state": {"method": "r²SCAN+rVV10", "program": "dft", "energy_above_hull_meV_per_atom": 80, "magnetic_order": "none"}, "notes_on_the_results": {"notes": ["The free electrons' plasma energy is 3.22 eV (3.7 along b, 3.6 nearly perpendicular to the bc plane and 2.1 at 5° from c). The plasmon is given for light polarised in the direction in which the crystal conducts best. That polarisation's ε₁ first rises through zero at 0.90 eV, but with an ε₂ of 12 that is too damped to count as a plasmon. The lowest zero that is sharp, or has little loss, is the plasmon at 14.88 eV.", "For light polarised in the direction in which the crystal conducts best, the ε₂ of the transitions between bands is already over 1 at 0.3 eV, the lowest energy that is looked at, so no onset is given. A clear window, in which it stays under 1 just above the plasmon, is looked for only where the plasmon lies under 5 eV.", "At 633 nm, depending on the polarisation, the reflectance runs from 40 to 43%, a contrast of 3 points.", "The absorption of a small sphere of it in water has no strong, clear peak between 0.5 and 5 eV, but rises to 58 μm² per μm³ by 5 eV. The sphere's plasmon needs ε₁ near −3.5 and a small ε₂.", "From 3.42 eV to 4.09 eV, ε₁ is negative for one polarisation and positive for another, and that is the widest of several such stretches. But to count as hyperbolic it has to be larger in size than ε₂ in both, and no such range is 0.05 eV wide. Within that stretch it comes nearest at 3.65 eV, where ε is −1.1 + 12i along b and 1.4 + 16i along a."]}, "run_times": {"this_property": ["r²SCAN+rVV10 single point with independent-particle optics (12 atoms, 210 k-points, 105-point k-mesh for the optics, 201 bands, k·p interpolation between the k-points): 68 s on 16 vCPUs (Intel Xeon)."]}}